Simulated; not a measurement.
{"formula": "Fe3Co2Rh2", "space_group": "R-3m", "property": "magnetic ground state among collinear orders", "method": {"name": "r²SCAN", "program": "dft", "known_error": "On metals of V to Ni other than oxides and halides in our tests, it told rightly whether a magnet has a net moment or is an antiferromagnet in 82 of 96, made strong magnets' net moments 14% too large on average, and gave moments to 13 of 22 that have no magnetic order. Its competing phases and elements may have used any of our builds. Put on one zero, their energies agreed within 0.13 meV per atom in nine of ten, but about one magnetic run in fifty ended in another state."}, "notes": ["The moments are spins alone, and a site's is that within a sphere whose radius is about 0.4 of its atom's shortest bond.", "A label such as Fe1 counts that element's sites, in the structure's order.", "Moments that are too large can reverse the polarisation's sign, as they do in iron.", "r²SCAN puts the magnetic metals Cr, Fe and Co too low in energy beside many of their compounds, so one that has been made can seem unstable, most of all where that element is among its competing phases.", "In our tests r²SCAN made most magnetic metals' net moments too large, a few by over half. A weak moment can be several times too large, and even a large one may not be real."], "caution": "Some of these results are doubtful; see the notes after them.", "structure": {"cell": {"a": 4.132, "c": 17.792}, "sites": [["Fe", "3a", 0, 0, 0], ["Fe", "6c", 0, 0, 0.4325], ["Co", "6c", 0, 0, 0.1398], ["Rh", "6c", 0, 0, 0.285]], "relaxed_in": "r²SCAN", "starting_structure": "a calculated one from the Alexandria database"}, "values": {"magnetic_order": "ferromagnetic", "kind_of_order_is_decided_in_this_method": true, "net_moment_μB_per_formula_unit": 15.19, "magnetisation_T": 2.02, "site_moments_μB": {"Fe1": 3.29, "Fe2": 3.14, "Co": 2.09, "Rh": 1.03}, "spin_polarisation_at_fermi_level_percent": -51, "list_of_orders": [{"order": "parallel spins", "energy_meV_per_magnetic_atom": 0}, {"order": "spins opposed in all of the Fe2–Fe2 pairs at 2.40 Å, none of the Co–Fe1 pairs at 2.49 Å, none of the Co–Fe2 pairs at 2.49 Å and all of the Co–Co pairs at 2.57 Å", "energy_meV_per_magnetic_atom": 170}, {"order": "spins opposed in none of the Fe2–Fe2 pairs at 2.40 Å, all of the Co–Fe1 pairs at 2.49 Å, none of the Co–Fe2 pairs at 2.49 Å and none of the Co–Co pairs at 2.57 Å", "energy_meV_per_magnetic_atom": 190}, {"order": "Co opposed to Fe (spins opposed in none of the Fe2–Fe2 pairs at 2.40 Å, all of the Co–Fe1 pairs at 2.49 Å, all of the Co–Fe2 pairs at 2.49 Å and none of the Co–Co pairs at 2.57 Å) (1.6 μB on Co)", "energy_meV_per_magnetic_atom": 400}]}, "ground_state": {"method": "r²SCAN", "program": "dft", "energy_above_hull_meV_per_atom": 39}, "notes_on_the_results": {"notes": ["By their coarse meshes of k-points, the list's energies can be several meV off.", "The polarisation is averaged over about 0.1 eV, and is negative since it favours the minority spin.", "This is the lowest state found from 20 collinear starts. The list's distances and energies, per Fe or Co atom, are from rougher runs with fewer k-points, on the structure relaxed from parallel spins. With the two compared states relaxed and with the full k-points, the best other state lies 164 meV per Fe or Co atom higher. The list leaves out further states, from +229 up.", "The ground state leaves out spin–orbit coupling, which is strong on Rh, and can change or remove the moments, and with them the order and any gap."]}}